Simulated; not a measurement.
{"formula": "Rb3PdH5", "space_group": "P4/mbm", "property": "point defect", "of": {"defect": "K on Rb's site", "site": ["Rb", "4h", 0.1841, 0.6841, 0.5]}, "method": {"name": "HSE06 supercell at one k-point, with the atoms held where r²SCAN left them after a search in PBEsol, and corrected for its size", "program": "VASP 6.6.1, with our DFT code for the band gap and the permittivities, and pydefect 0.10.1 for the correction"}, "notes": ["An electron that might trap itself beside it wasn't sought. This K has no valence electron left to give once the defect's charge is 0, so at +2 the further holes are on the host's atoms. Only the nearest neighbours are listed, so longer bonds may be left out.", "In such a compound of Pd, HSE06's gap may be too wide as well as too narrow, and the levels' depths err with it.", "The remaining notes are on the crystal's structure and ground state.", "The gap in r²SCAN is typically 20 to 30% too narrow, by our tests."], "values": {"host_band_gap_eV": 3.8, "stable_charges": [2, 0], "transition_levels": [{"charges": "+2/0", "above_valence_band_eV": 1.19, "below_conduction_band_eV": 2.62}]}, "structure": {"cell": {"a": 7.727, "c": 6.024}, "sites": [["Rb", "2a", 0, 0, 0], ["Rb", "4h", 0.1841, 0.6841, 0.5], ["Pd", "2d", 0, 0.5, 0], ["H", "2b", 0, 0, 0.5], ["H", "8k", 0.3922, 0.8922, 0.1911]], "relaxed_in": "r²SCAN", "starting_structure": "a measured one, of the deuterated compound, from the Crystallography Open Database"}, "ground_state": {"method": "r²SCAN", "program": "our DFT code", "energy_above_hull_meV_per_atom": 0, "magnetic_order": "none"}, "notes_on_the_results": {"notes": ["Charges from +2 to −2 were calculated, in a supercell of 54 atoms whose images lie 9.8 Å apart. There, at one mean-value k-point, away from Γ, VASP relaxed 19 defect structures with PBEsol, and then, with r²SCAN, the best at each charge that the defect held. A relaxation stops, often at its first step in the second functional, once it is predicted to gain under 4 meV more in the first or 8 meV in the second, and that gain is counted. One that runs out of steps may have up to 50 meV left. The size correction (after Kumagai and Oba) uses a static permittivity of 7.9 to 8.9 by axis. Of two sites it is on the one that is lowest at a charge of 0, by 0.14 eV in PBEsol. Its other charges were started only there, and on another site its levels may differ.", "VASP then ran HSE06 on four of the defect's structures and on the perfect cell, with the atoms held. Those are the states that were stable in r²SCAN or might become so, and the hybrid hasn't tested any other charge. The valence-band top is the perfect cell's highest level, moved by r²SCAN's step from its k-point to the true top, and the gap of 3.8 eV is HSE06's by our DFT code.", "As the Fermi level rises through the gap, the defect's charge goes from +2 to 0. (+2/0) lies 1.19 eV above the valence-band top and 2.62 eV below the conduction-band bottom. It takes more than one electron at once (negative U), and there the charge +1 lies 1.24 eV higher. No negative state was found to be stable in the gap.", "Counting from the valence-band top, the study from r²SCAN's energies, in the same gap, has (+2/0) at 1.10 eV.", "At a charge of 0, it has 8 H at 2.75 to 2.94 Å, where Rb had 8 H at 2.83 to 2.98 Å. At a charge of +2, it has 7 H at 2.57 to 2.91 Å, where Rb had 8 H at 2.83 to 2.98 Å (of which 1 H is now 3.19 Å away), and lies 0.4 Å off the site, and one H atom has moved 3.3 Å off its site."], "on_the_method": {"known_error": "This sort of defect wasn't checked systematically, but donors' levels deeper than 0.1 eV were 0.3 eV from measured ones on average, and anion vacancies' 0.5 eV."}}, "run_times": {"this_property": ["Our DFT code, r²SCAN single point (18 atoms, 36 k-points): 14 s on 4 vCPUs (Intel Xeon).", "Our DFT code, HSE06 single point with band energies (18 atoms, 3×3×3 k-mesh, bands at 2 k-points): 23 s on 16 vCPUs (AMD EPYC).", "Our DFT code, r²SCAN single point with band energies (18 atoms, 54 k-points, bands at 4 k-points): 17 s on 4 vCPUs (Intel Xeon).", "Our DFT code, r²SCAN DFPT Γ-point phonons, permittivity and Born charges with their ground state (18 atoms, 36 k-points, further k-points of its own for the field's response): 17 s on 16 vCPUs (AMD EPYC).", "pydefect, finite-size charge corrections, 24 runs: 2 to 3 s each on 4 vCPUs (AMD EPYC), summing to 53 s.", "Its runs, timed or not, include those on the perfect crystal, and the semilocal search for the defect's structures."]}}